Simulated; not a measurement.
{"formula": "UNi4Sn", "space_group": "F-43m", "property": "surface energy and work function", "of": {"face": "(1 1 0)", "terminations": ["2 Ni, with UNi2Sn at 1.24 Å beneath it as cut", "UNi2Sn, with 2 Ni at 1.24 Å beneath it as cut"]}, "method": {"name": "r²SCAN on a slab", "program": "dft", "known_error": "In our r²SCAN tests on four faces of Fe and Ni, work functions were 0.25 to 1.0 eV too low, and Fe's mean surface energy matched measurement; other magnets' are untested."}, "notes": ["The slab was started in the crystal's magnetic order, and no other was tried at the face.", "Its f electrons can settle in other orbitals than the crystal's, which isn't checked directly. In our tests that moved a metal's surface energy by about 0.1 J/m², and made an oxide's far too high.", "The surface stress is rough: in our test on one face of a metal, it went from 0.8 to 1.9 N/m with the mesh and the thickness.", "The moments are sizes, for each element's outermost atoms, however deep those lie. Each is within a sphere whose radius is about 0.4 of its atom's shortest bond, so a change in that bond at the face changes the value by that alone.", "The cut breaks 20.1 Ni–Sn (2.90 to 2.91 Å), 20.1 U–Ni (2.90 to 2.92 Å), 17.2 Ni–Ni (2.46 to 2.50 Å) and 5.7 U–Sn (3.04 Å) bonds per nm², for the two new faces together.", "The slab's two sides differ, so its energy and stress are their means, and any pair of numbers is in the order of the terminations.", "The slab is bare and stoichiometric. A learned potential (PET-OMat) chose its cut and starting positions, from which r²SCAN relaxed it, with its middle held. A reconstruction may have been missed, and no other thickness was tried.", "The values leave out spin–orbit coupling.", "The remaining notes are on the crystal's structure and ground state.", "A partly filled 5f shell has several states in r²SCAN, and a calculation can end in one that is up to 0.1 eV per atom above the lowest, with another gap and another ranking of the magnetic orders. In our tests, r²SCAN's volumes for metals with moments on uranium ran from 4% too small to 7% too large.", "DFT can miss strong correlation in the 5f bands of uranium, so the real states at the Fermi level may be quite different.", "r²SCAN can give a metal moments that are too large, or that the real one lacks, and can choose the wrong order."], "caution": "Some of these results are doubtful; see the notes after them.", "structure": {"cell": {"a": 7.012}, "sites": [["U", "4a", 0, 0, 0], ["Ni", "16e", 0.6241, 0.6241, 0.6241], ["Sn", "4c", 0.25, 0.25, 0.25]], "relaxed_in": "r²SCAN", "starting_structure": "a calculated one from the Materials Project", "slab": {"atoms": 36, "thickness_A": 14.8, "surface_cell": {"a": 4.95, "b": 7.04, "gamma": 90.0}}}, "values": {"mean_surface_energy_J_per_m2": 1.49, "work_function_eV": [4.43, 3.8], "mean_tensile_surface_stress_averaged_over_directions_N_per_m": 2.9, "outer_atoms_move_out_from_slab_middle_A": [{"Ni": {"least": -0.37, "greatest": -0.21}}, {"Sn": 0.4, "U": 0.01, "Ni": -0.36}], "moment_within_spheres_of_topmost_atoms_μB": [{"U": 1.78}, {"U": 2.15}], "their_moment_within_spheres_in_the_crystal_μB": [{"U": 1.72}, {"U": 1.72}]}, "ground_state": {"method": "r²SCAN", "program": "dft", "energy_above_hull_meV_per_atom": 31, "magnetic_order": "antiferromagnetic", "kind_of_order_is_decided_in_this_method": false}, "notes_on_the_results": {"notes": ["Relaxing moves Sn atoms by up to 1.2 Å, so the values are of a face that has rearranged, and may no longer end as it was cut.", "Another cut of this face gives 1.49 J/m².", "Another cut of this face gives 1.47 J/m².", "The remaining notes are on the crystal's structure and ground state.", "The ground state's moments on uranium are the spins alone, without the orbital moments that spin–orbit coupling brings. The real moments on uranium, and their order, may be quite different, and in many such metals they vanish.", "The magnetic order is undecided, since the lowest states are too close to rank with confidence.", "In its magnetic order, a distortion strains the crystal by up to 0.4%, which is averaged out in the structure that is given."]}, "run_times": {"this_property": ["The learned potential PET-OMat, first guess at the structure, which DFT may not use (12 atoms): 10 s on 4 vCPUs (AMD EPYC).", "The learned potential PET-OMat, screening and relaxations of candidate slabs, 3 runs (at most 96 atoms): from 98 s (1 face) to 5.0 min (7 faces) on 16 vCPUs (AMD EPYC), summing to 8.3 min.", "r²SCAN relaxation in a fixed cell, 5 runs (spin-polarised, cell with vacuum): from 3.7 min (48 atoms, 36 k-points, 5 steps) to 11 min (36 atoms, 48 k-points, 7 steps) on 16 vCPUs (AMD EPYC), summing to 35 min.", "r²SCAN single point, 8 runs (spin-polarised): from 65 s (12 atoms, 1,232 k-points) to 5.8 min (36 atoms, 88 k-points, cell with vacuum) on 16 vCPUs (AMD EPYC), summing to 26 min.", "Together these used 19 vCPU-hours.", "These runs were for 5 cuts of its faces together."]}}